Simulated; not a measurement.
{"formula": "CuInCr4S8", "space_group": "F-43m", "property": "refractive index and optical absorption", "method": {"name": "r²SCAN by independent particles, moved to HSE06's gap, without excitons, local fields, phonons or spin–orbit coupling", "program": "dft", "known_error": "We have no test on magnets, and in our tests on 54 other crystals with direct gaps over 1.2 eV, it missed the refractive index measured below the gap by 3% on average."}, "notes": ["In a magnet one shift for all transitions is crude, and those within an ion's own shell, which colour many such crystals, are missing. Its magnetic order, with its orbitals, has less symmetry than the given structure, and so adds to any difference between polarisations. Domains, or warmth, would average that part out.", "Spin–orbit coupling, which is left out, may change the gap and this spectrum.", "HSE06 can open a false gap in a magnetic chalcogenide, pnictide or intermetallic compound of V, Cr, Fe, Co or Ni that is really a metal, or make a real gap far too wide: in one of our tests three times the measured one.", "The onsets share the error of HSE06's gap. In our tests on 44 magnetic insulators of 3d metals, HSE06 missed the measured gap, mostly an edge of absorption, by 0.7 eV on average, and was usually too wide.", "The remaining notes are on the crystal's structure and ground state.", "r²SCAN can choose the wrong magnetic order, or give one to a crystal that really has none."], "caution": "Some of these results are doubtful; see the notes after them.", "structure": {"cell": {"a": 10.073}, "sites": [["Cu", "4a", 0, 0, 0], ["In", "4c", 0.25, 0.25, 0.25], ["Cr", "16e", 0.6304, 0.6304, 0.6304], ["S", "16e", 0.3897, 0.3897, 0.3897], ["S", "16e", 0.8676, 0.8676, 0.8676]], "relaxed_in": "r²SCAN", "starting_structure": "a calculated one from the Materials Cloud three-dimensional crystals database, as copied in the data set Massive Atomic Diversity"}, "values": {"refractive_index_at_long_wavelengths": 2.93, "electronic_permittivity": 8.57, "refractive_index_at_589_nm": 3.43, "abbe_number": null, "onset_of_direct_absorption_at_1_per_μm_eV": 1.86, "onset_above_band_gap_eV": 0.01, "onset_of_direct_absorption_at_10_per_μm_eV": 2.44, "direct_absorption_at_589_nm_per_μm": 2.7, "efficiency_of_an_ideal_solar_cell_0.5_μm_thick_by_direct_absorption_percent": 24.9}, "ground_state": {"method": "r²SCAN", "program": "dft", "energy_above_hull_meV_per_atom": 0, "magnetic_order": "antiferromagnetic"}, "notes_on_the_results": {"notes": ["Every transition is moved up by 0.70 eV, which makes the least direct gap 1.84 eV, as in HSE06. That is also its band gap.", "The transition across r²SCAN's least direct gap is weak: its Kane energy 2|p|²/m is 0.24 eV, as a mean over polarisations. That is summed over the 2 transitions within about 0.03 eV of the lowest. The first transition at that point whose mean Kane energy is 1 eV or more lies 0.76 eV higher.", "The polarisations' onsets lie close together: their spread, from where one reaches 1 per μm to where all do, is 0.02 eV.", "Up to 9 eV, the mean ε₂, smoothed, has peaks of 10 at 4.5 eV and 7.7 at 6.0 eV.", "Light of 589 nm lies above the direct gap, so the index there is the real part of a complex one, which we haven't tested and which can change fast with the wavelength. The mean index rises by 0.4744 from 656 to 486 nm, for an Abbe number of 5.1, which doesn't count, since the crystal absorbs at or near those wavelengths.", "Sunlight (AM1.5G) offers 18.5 mA/cm² above the band gap of 1.84 eV, of which a film 500 nm thick on a mirror, with no reflection at its front, absorbs 17.5. With only the radiative loss of a perfect absorber with that gap, a film's efficiency would be 24.9%.", "The order of its spins splits polarisations that the given structure makes alike, so the spread of the onsets is unsure, and the birefringence may owe something to that order.", "The remaining notes are on the crystal's structure and ground state.", "In its magnetic order, a distortion strains the crystal by up to 0.3% and shifts atoms by up to 0.01 Å, which is averaged out in the structure that is given.", "Without a U, the gap in r²SCAN of a compound with moments on an open d shell can be several times too narrow."]}, "run_times": {"this_property": ["HSE06 single point with band energies (28 atoms, 18 k-points, bands at 1 k-point, spin-polarised): 4.0 min on 16 vCPUs (AMD EPYC).", "r²SCAN single point with independent-particle optics, 2 runs (28 atoms, 108 k-points, spin-polarised): 3.1 min (1 k-point for the optics, 78 empty bands) and 28 min (141 empty bands) on 16 vCPUs.", "Together these used 9.3 vCPU-hours."]}}